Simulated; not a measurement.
{"formula": "LiIO3", "space_group": "P4_2/n", "property": "refractive index and optical absorption", "method": {"name": "r²SCAN by independent particles, moved to HSE06's gap, without excitons, local fields, phonons or spin–orbit coupling", "program": "dft", "known_error": "In our tests on 54 crystals with direct gaps over 1.2 eV, it missed the refractive index measured below the gap by 3% on average, while Abbe numbers were about a quarter too high, and absorption near the edge was often only half the measured."}, "notes": ["If p, d or f levels of I form a band edge, spin–orbit coupling mixes them, which can brighten a weak or forbidden transition, though not one that parity forbids.", "The remaining notes are on the crystal's structure and ground state.", "The gap in r²SCAN is typically 20 to 30% too narrow, by our tests."], "values": {"refractive_index_at_long_wavelengths": 1.85, "electronic_permittivity": 3.42, "refractive_index_at_589_nm": 1.89, "refractive_index_at_589_nm_by_polarisation": {"across c": 1.86, "along c": 1.94}, "birefringence_at_long_wavelengths": 0.07, "birefringence_at_589_nm": 0.075, "abbe_number": 30, "onset_of_direct_absorption_at_1_per_μm_eV": 5.32, "onset_above_band_gap_eV": 0.12, "onset_of_direct_absorption_at_10_per_μm_eV": 5.49, "direct_absorption_at_589_nm_per_μm": 0, "efficiency_of_an_ideal_solar_cell_0.5_μm_thick_by_direct_absorption_percent": 0.0}, "measured": ["Measured on LiIO3 (P63): electronic permittivity 3.61 (in the basal plane, measured optical dielectric tensor).", "Measured on LiIO3 (P63): electronic permittivity 3.06 (along c, measured optical dielectric tensor).", "Measured on LiIO3 (P63): refractive index 1.86 (single crystal).", "Measured on LiIO3 (hexagonal, P63): refractive index 1.883 (in the basal plane).", "Measured on LiIO3 (P63): refractive index 1.75 (at 530 nm, along c).", "Measured on LiIO3 (hexagonal, P63): refractive index 1.883 (at 633 nm).", "Measured on LiIO3 (P63): refractive index 1.86 (single crystal, at 1064 nm, in the basal plane, 293 K).", "Measured on LiIO3 (P63): refractive index 1.75 (single crystal, at 532 nm, along c, 293 K).", "Measured on LiIO3 (α, P63): refractive index 1.88 (at 632.8 nm, in the basal plane).", "Measured on LiIO3 (P63): refractive index 1.72 (single crystal, along c).", "Measured on LiIO3 (α, P63): size of the birefringence 0.15 (single crystal, approximate, no - ne).", "Measured on LiIO3 (α, P63): size of the birefringence 0.1406 (single crystal, at 1060 nm)."], "structure": {"origin_choice": 2, "cell": {"a": 9.786, "c": 6.117}, "sites": [["Li", "8g", 0.069, 0.2282, 0.1017], ["I", "8g", 0.0328, 0.7424, 0.3823], ["O", "8g", 0.0556, 0.3431, 0.8384], ["O", "8g", 0.0823, 0.2977, 0.3948], ["O", "8g", 0.1192, 0.8338, 0.9364]], "relaxed_in": "r²SCAN", "starting_structure": "a measured one from the Crystallography Open Database"}, "ground_state": {"method": "r²SCAN", "program": "dft", "energy_above_hull_meV_per_atom": 0, "magnetic_order": "none"}, "notes_on_the_results": {"notes": ["Every transition is moved up by 0.93 eV, which makes the least direct gap 5.26 eV, as in HSE06. The band gap in HSE06 is 5.20 eV, and without phonons nothing is absorbed between the two.", "The transition across r²SCAN's least direct gap, at A, is forbidden or nearly so: its Kane energy 2|p|²/m is under 0.01 eV. The first transition at that point whose mean Kane energy is 1 eV or more lies 0.27 eV higher.", "The polarisations' onsets lie close together: their spread, from where one reaches 1 per μm to where all do, is 0.05 eV.", "Up to 12 eV, the mean ε₂, smoothed by 0.1 eV, has peaks of 5.3 at 6.1 eV, 4.6 at 7.2 eV and 2.7 at 9.9 eV.", "The onsets share the error of HSE06's gap. In our tests on crystals other than halides to which it gave 4 to 6 eV, HSE06 missed 14 measured band gaps by 0.4 eV on average, nearly always too narrow, and 28 edges of absorption by as much, either way."]}, "run_times": {"this_property": ["HSE06 single point with band energies (40 atoms, 8 k-points, bands at 3 k-points): 33 s on 16 vCPUs (Intel Xeon).", "r²SCAN single point with independent-particle optics (40 atoms, 45 k-points, 275 bands, k·p interpolation between the k-points): 25 s on 16 vCPUs (AMD EPYC).", "r²SCAN single point with independent-particle optics (40 atoms, 45 k-points, 1 k-point for the optics, 70 empty bands): 24 s on 16 vCPUs (Intel Xeon).", "Together these used 22 vCPU-minutes."]}}